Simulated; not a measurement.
{"formula": "YMnInSe3", "space_group": "P2_1/m", "property": "lattice thermal conductivity", "of": {"temperature_K": 300}, "method": {"name": "the phonons' Boltzmann equation with three-phonon, four-phonon and isotope scattering but none by spins, and wave-like tunnelling between branches, on forces from r²SCAN+rVV10", "program": "The DFT code, phono3py 4.13 and FourPhonon 1.3, with our own scripts for the force constants", "known_error": "In our test of r²SCAN near 300 K on 7 crystals with such strongly damped phonons, it was typically a factor of 1.4 from the measured value, and mostly too low. None of those was a metal or a magnet, or held hydrogen."}, "notes": ["The crystal is taken as perfectly ordered, and any mixing of its elements on one kind of site, as in a solid solution, would usually lower the conductivity, and greatly if their masses differ widely.", "The conductivity is a mean over directions, for the perfect lattice as it is at 0 K, whether or not that survives to this temperature.", "The force constants were fitted to the forces in 118 randomly displaced supercells, with Born charges found by perturbation theory with PBEsol+U, on the crystal as relaxed in that, with a U of 3.9 eV on Mn.", "The forces are those of the antiferromagnetic state that was calculated, at 0 K. Heat that the spins carry is left out, and so is their scattering of phonons. That scattering would lower the lattice's part, above all where the spins are disordered. In our test at 300 K, MnF₂, MnO and MnTe, and NiO and Fe₂O₃ with a U, came out at 0.7 to 1.4 times their measured conductivities, but Cr₂O₃ at 3.4 times.", "The strongest bonds set the cubic forces' share, which says little of a loosely held atom.", "The carriers' medians are weighted by the heat that each mode carries, and that of the free path needn't be the product of the other two. These medians follow whichever modes still carry the heat, so more scattering can raise them.", "The carriers' speed along a direction is only its part that way, and the figures that name no direction are of the mean.", "Branches are counted from the lowest at each wavevector.", "The phonons' mesh has 675 wavevectors, and a listed mode's share of the heat is that of all its equivalent wavevectors together. The modes nearest Γ also stand for the longer waves that the mesh misses, so their shares, and those of the lowest frequencies, depend on the mesh. The four-phonon rates are sampled at random, so the lifetime and share of a mode that is scattered mostly that way can be far off.", "Tunnelling between branches is in the conductivity, and is left out of the shares of the heat and of the medians.", "An element's sites are numbered in the order in which the structure lists them.", "The heat capacity and the diffusivity too are the vibrations' alone.", "Wavevectors q are in the reciprocal axes of the conventional cell.", "The remaining notes are on the crystal's structure and ground state.", "Without a U, the gap in r²SCAN+rVV10 of a compound with moments on an open d shell can be several times too narrow.", "r²SCAN+rVV10 can choose the wrong magnetic order, or give one to a crystal that really has none."], "caution": "Some of these results are doubtful; see the notes after them.", "values": {"conductivity_W_per_m_K": 0.67, "conductivity_by_axis_W_per_m_K": {"a": 0.42, "b": 1.0, "c": 0.49}, "principal_conductivities_W_per_m_K": [0.34, 0.68, 1.0], "isotopically_pure_conductivity_W_per_m_K": 0.67, "conductivity_in_100_nm_grains_W_per_m_K": 0.56, "conductivity_by_axis_within_one_100_nm_grain_W_per_m_K": {"a": 0.33, "b": 0.89, "c": 0.39}, "frequency_below_which_heat_is_carried_in_100_nm_grains_cm-1": {"50%": 43, "90%": 161}, "percent_of_heat_by_the_lowest_three_branches_in_100_nm_grains": 45, "lattice_thermal_diffusivity_mm2_per_s": 0.46, "isochoric_heat_capacity_MJ_per_m3_K": 1.45, "heat_carriers": {"median_free_path_nm": 4.3, "median_speed_km_per_s": 1.4, "median_lifetime_ps": 4.6, "percent_of_heat_capacity_that_carries_half_the_heat": 1.4}, "heat_carriers_along_the_best_direction": {"median_speed_km_per_s": 0.99, "median_lifetime_ps": 2.7, "percent_of_heat_capacity_that_carries_half_the_heat": 3.4}, "heat_carriers_along_the_worst_direction": {"median_speed_km_per_s": 1.0, "median_lifetime_ps": 16, "percent_of_heat_capacity_that_carries_half_the_heat": 0.16}, "frequency_below_which_heat_is_carried_cm-1": {"50%": 29, "90%": 142}, "percent_of_heat_by_frequency_cm-1": {"0 to 20": 36, "20 to 40": 21, "40 to 60": 12, "60 to 80": 5, "80 to 100": 9, "100 to 120": 4, "120 to 140": 2, "140 to 160": 2, "160 to 180": 3, "180 to 200": 2, "over 200": 3}, "percent_of_heat_by_branch": {"1": 18, "2": 19, "3": 18, "4": 3, "5": 3, "6": 2, "7 to 36": 37}, "modes_that_carry_the_most_heat": [{"branch": 3, "at": "q = (1/9, 0, 0)", "equivalent_wavevectors": 2, "frequency_cm-1": 15, "speed_km_per_s": 3.1, "lifetime_ps": 36, "percent_of_heat": 3.8}, {"branch": 2, "at": "q = (0, 1/15, 0)", "equivalent_wavevectors": 2, "frequency_cm-1": 12, "speed_km_per_s": 2.1, "lifetime_ps": 61, "percent_of_heat": 3.6}, {"branch": 3, "at": "q = (0, 1/15, 0)", "equivalent_wavevectors": 2, "frequency_cm-1": 19, "speed_km_per_s": 3.2, "lifetime_ps": 26, "percent_of_heat": 3.3}, {"branch": 1, "at": "q = (1/9, 0, −1/5)", "equivalent_wavevectors": 2, "frequency_cm-1": 11, "speed_km_per_s": 1.9, "lifetime_ps": 61, "percent_of_heat": 3.0}, {"branch": 1, "at": "q = (1/9, 0, 0)", "equivalent_wavevectors": 2, "frequency_cm-1": 8, "speed_km_per_s": 1.6, "lifetime_ps": 91, "percent_of_heat": 2.6}, {"branch": 3, "at": "q = (0, 0, 1/5)", "equivalent_wavevectors": 2, "frequency_cm-1": 21, "speed_km_per_s": 2.9, "lifetime_ps": 18, "percent_of_heat": 2.2}, {"branch": 2, "at": "q = (0, 0, 1/5)", "equivalent_wavevectors": 2, "frequency_cm-1": 13, "speed_km_per_s": 1.9, "lifetime_ps": 40, "percent_of_heat": 2.1}, {"branch": 3, "at": "q = (1/9, 0, −1/5)", "equivalent_wavevectors": 2, "frequency_cm-1": 16, "speed_km_per_s": 2.2, "lifetime_ps": 32, "percent_of_heat": 2.0}], "heat_capacity_weighted_anharmonic_linewidth_percent_of_frequency": 4.7, "cubic_forces_at_classical_thermal_displacements_percent_of_harmonic": 23, "four_phonon_percent_of_heat_carrying_phonons_scattering": 22, "tunnelling_percent_of_conductivity": 19}, "structure": {"cell": {"a": 7.927, "b": 4.084, "c": 10.723, "beta": 107.77}, "sites": [["Y", "2e", 0.1992, 0.25, 0.1351], ["Mn", "2e", 0.5565, 0.25, 0.6052], ["In", "2e", 0.7919, 0.25, 0.2956], ["Se", "2e", 0.0561, 0.25, 0.8615], ["Se", "2e", 0.2684, 0.25, 0.425], ["Se", "2e", 0.5427, 0.25, 0.8348]], "relaxed_in": "r²SCAN+rVV10", "starting_structure": "a calculated one from the Open Quantum Materials Database"}, "ground_state": {"method": "r²SCAN+rVV10", "program": "dft", "energy_above_hull_meV_per_atom": 70, "magnetic_order": "antiferromagnetic"}, "notes_on_the_results": {"notes": ["The direction of the lowest principal value lies 30° from a.", "The conductivity would be 30% higher without four-phonon scattering, and 2% lower in the relaxation-time approximation.", "Our own correction for the longest sound waves, which phono3py's mesh samples poorly, gives 11% of the conductivity.", "The grains' walls are taken to scatter every phonon. The conductivity in grains includes 0.13 W/(m K) of tunnelling, which was calculated again with the walls' scattering added to the modes' widths. The values by axis within one grain include tunnelling.", "Tunnelling isn't calculated again for the mean values without four-phonon scattering and with one isotope of each element, but is held at 0.13 W/(m K).", "By the fitted force constants, the lowest optical mode at Γ is 28 cm⁻¹, moving the atoms mostly along a, with 61% of its kinetic energy on In, 21% on Se and 16% on Y; and the lowest mode of the waves that double the cell, at q = (0, 0, 1/2), is 18 cm⁻¹, moving the atoms mostly along a, with 41% of its kinetic energy on Se (20% on Se1 and 18% on Se3), 36% on In and 23% on Y. Under 40 cm⁻¹ the fit can be off by tens of cm⁻¹, and can hide a weak instability. A mode can be low because its atoms are heavy, so these shares needn't show which atom is held most loosely.", "At 300 K its phonons are strongly damped. Heat then also shifts their frequencies, which is left out, and can change the value by a third or more.", "A separate calculation of its harmonic spectrum, by frozen waves, found no imaginary mode at its own wavevectors."]}, "run_times": {"this_property": ["Drawing of randomly displaced supercells: 1 s on 4 vCPUs (Intel Xeon).", "r²SCAN+rVV10 single point, 122 runs (spin-polarised): from 13 s (48 atoms, 4 k-points) to 2.9 min (60 atoms, 2×2×2 k-mesh) on 16 vCPUs, summing to 81 min.", "PBEsol+U single point (12 atoms, 30 k-points, spin-polarised): 26 s on 4 vCPUs (Intel Xeon).", "PBEsol+U relaxation, 2 runs (12 atoms, spin-polarised): 14 s (120 k-points, 2 steps) and 32 s (30 k-points, 9 steps) on 16 vCPUs.", "PBEsol+U single point with band energies, 2 runs (12 atoms, 120 k-points, spin-polarised): 16 s (bands at 29 k-points) and 52 s (bands at 90 k-points) on 16 vCPUs.", "PBEsol+U DFPT permittivity and Born charges with their ground state (12 atoms, 48 k-points, further k-points of its own for the field's response, spin-polarised): 2.4 min on 16 vCPUs (Intel Xeon).", "phono3py and FourPhonon, phonon Boltzmann transport with three-phonon scattering and randomly sampled four-phonon processes, after a fit of force constants to given forces (12 atoms, 675 three-phonon q-points): 6.4 min on 16 vCPUs (AMD EPYC).", "Together these used 24 vCPU-hours."]}}